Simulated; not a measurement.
{"formula": "YZr4Ru5", "space_group": "P4/mmm", "property": "electric field gradients and quadrupole couplings", "method": {"name": "r²SCAN", "program": "dft", "known_error": "In our tests on 74 crystals, 83 quadrupole couplings of various elements lay typically 10% from the measured ones, and within 25% four times in five, though small ones can be far off."}, "notes": ["The gradients are for atoms at rest. Vzz is the tensor's principal value of largest size. A coupling is the size of eQVzz/h, for the isotope's tabulated quadrupole moment Q (Stone, IAEA, INDC(NDS)-0833, 2021). A site's number counts its element's sites in the structure's order."], "caution": "Some of these results are doubtful; see the notes after them.", "structure": {"cell": {"a": 3.28, "c": 16.551}, "sites": [["Y", "1a", 0, 0, 0], ["Zr", "2g", 0, 0, 0.203], ["Zr", "2g", 0, 0, 0.4012], ["Ru", "1d", 0.5, 0.5, 0.5], ["Ru", "2h", 0.5, 0.5, 0.1131], ["Ru", "2h", 0.5, 0.5, 0.3055]], "relaxed_in": "r²SCAN", "starting_structure": "a calculated one from the Open Quantum Materials Database"}, "values": {"sites": {"Y": {"Vzz_1e21_V_per_m2": -2.6, "asymmetry": 0.0}, "Zr1": {"Vzz_1e21_V_per_m2": 0.71, "asymmetry": 0.0, "isotope": "91Zr", "quadrupole_coupling_size_MHz": 3.02, "highest_NQR_line_MHz": 0.906}, "Zr2": {"Vzz_1e21_V_per_m2": 0.27, "asymmetry": 0.0, "isotope": "91Zr", "quadrupole_coupling_size_MHz": 1.17, "highest_NQR_line_MHz": 0.351}, "Ru1": {"Vzz_1e21_V_per_m2": -1.3, "asymmetry": 0.0, "Vzz_axis": "along c", "isotope": "101Ru", "quadrupole_coupling_size_MHz": 14.5, "highest_NQR_line_MHz": 4.35}, "Ru2": {"Vzz_1e21_V_per_m2": 2.6, "asymmetry": 0.0, "Vzz_axis": "along c", "isotope": "101Ru", "quadrupole_coupling_size_MHz": 29.0, "highest_NQR_line_MHz": 8.69}, "Ru3": {"Vzz_1e21_V_per_m2": -1.22, "asymmetry": 0.0, "Vzz_axis": "along c", "isotope": "101Ru", "quadrupole_coupling_size_MHz": 13.5, "highest_NQR_line_MHz": 4.06}}}, "ground_state": {"method": "r²SCAN", "program": "dft", "energy_above_hull_meV_per_atom": 0, "magnetic_order": "none"}, "notes_on_the_results": {"notes": ["At Ru1, a coarser mesh of k-points changes the gradient by 7%.", "At Ru2, a coarser mesh of k-points changes the gradient by 8%.", "At Ru3, a coarser mesh of k-points changes the gradient by 10%.", "By Löwdin's projections, Ru1's d orbitals hold 7.43 electrons, and dxy + dx²−y² − (dxz + dyz)/2 − dz² is 0.00, with z along the axis of Vzz; Ru2's d orbitals hold 7.48 electrons, and dxy + dx²−y² − (dxz + dyz)/2 − dz² is −0.01, with z along the axis of Vzz; Ru3's d orbitals hold 7.44 electrons, and dxy + dx²−y² − (dxz + dyz)/2 − dz² is 0.00, with z along the axis of Vzz. These counts move charge from anions to cations, so they compare only between sites with like neighbours, and to about 0.03 electron. A positive imbalance makes Vzz more positive, but uneven p orbitals, which aren't counted, often outweigh it.", "At Y, Zr1 and Zr2, a coarser mesh of k-points may change the gradient by up to a quarter, or by 0.04 × 10²¹ V/m² where it is small."]}, "run_times": {"this_property": ["r²SCAN single point with electric field gradients (10 atoms, 2,352 k-points): 18 s on 16 vCPUs (AMD EPYC).", "r²SCAN single point with electric field gradients (10 atoms, 1,024 k-points): 27 s on 4 vCPUs (AMD EPYC).", "r²SCAN single point (10 atoms, 484 k-points): 28 s on 4 vCPUs (AMD EPYC).", "Together these used 8.5 vCPU-minutes."]}}